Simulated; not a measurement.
{"formula": "SrAu2S2", "space_group": "I4_1/amd", "property": "point defect", "of": {"defect": "S vacancy"}, "method": {"name": "DD-RSH-CAM supercell at one k-point, with the atoms held where r²SCAN+rVV10 left them after a search in PBEsol, and corrected for its size", "program": "VASP 6.6.1, with our DFT code for the band gap and the permittivities, and pydefect 0.10.1 for the correction", "known_error": "Seven anion vacancies' levels were 0.2 eV from measured ones on average."}, "notes": ["Charges from +2 to −4 were calculated, in a supercell of 50 atoms whose images lie 11.6 Å apart. There, at one mean-value k-point, away from Γ, VASP relaxed 19 defect structures with PBEsol, and then, with r²SCAN+rVV10, the best at each charge that the defect held. A relaxation stops, often at its first step in the second functional, once it is predicted to gain under 4 meV more in the first or 8 meV in the second, and that gain is counted. One that runs out of steps may have up to 50 meV left. The size correction (after Kumagai and Oba) uses a static permittivity of 10.6 to 13.2 by axis.", "The remaining notes are on the crystal's structure and ground state.", "The gap in r²SCAN+rVV10 is typically 20 to 30% too narrow, by our tests.", "With spin–orbit coupling a gap in r²SCAN+rVV10 is usually too narrow, so it needn't be nearer the real one than the gap without."], "caution": "Some of these results are doubtful; see the notes after them.", "structure": {"origin_choice": 2, "cell": {"a": 6.139, "c": 12.59}, "sites": [["Sr", "4a", 0, 0.75, 0.125], ["Au", "8d", 0, 0, 0.5], ["S", "8e", 0, 0.25, 0.1123]], "relaxed_in": "r²SCAN+rVV10", "starting_structure": "a calculated one, made by putting other elements into a structure from the Materials Project or the Crystallography Open Database and relaxing it with the learned potential PET-OMat"}, "values": {"host_band_gap_eV": 2.96, "stable_charges": [2, 0, -2], "further_charges_may_be_stable": true, "transition_levels": [{"charges": "+2/0", "above_valence_band_eV": 0.51, "below_conduction_band_eV": 2.44}, {"charges": "0/-2", "above_valence_band_eV": 2.61, "below_conduction_band_eV": 0.35}]}, "ground_state": {"method": "r²SCAN+rVV10", "program": "our DFT code", "energy_above_hull_meV_per_atom": 6, "magnetic_order": "none"}, "notes_on_the_results": {"notes": ["VASP then ran DD-RSH-CAM on seven of the defect's structures and on the perfect cell, with the atoms held. Those are the states that were stable in r²SCAN or might become so, and the hybrid hasn't tested any other charge. The valence-band top is the perfect cell's highest level, moved by r²SCAN's step from its k-point to the true top, and the gap of 3.0 eV is DD-RSH-CAM's by our DFT code. These values leave out spin–orbit coupling, which narrows the ground state's gap by 0.19 eV. DD-RSH-CAM's share of exact exchange falls from 100% at short range to 16% at long range, which is the inverse of the crystal's electronic permittivity, and is half way between at 0.4 Å. Where a band edge is made of d levels whose shell isn't full, DD-RSH-CAM's gap can be far too wide: by 1 to 3 eV in the monoxides from MnO to NiO (Liu et al., 2020, J. Phys.: Condens. Matter 32, 015502). In our tests it is 0.7 eV too wide in TiO₂, whose shell is empty, and in LiCoO₂, whose cobalt has no moment, it is 6.5 eV where HSE06 gives 4.2.", "As the Fermi level rises through the gap, the defect's charge goes from +2 to 0, then −2. (+2/0) lies 0.51 eV above the valence-band top and 2.44 eV below the conduction-band bottom. It takes more than one electron at once (negative U), and there the charge +1 lies 0.15 eV higher. (0/−2) lies 2.61 eV above the valence-band top and 0.35 eV below the conduction-band bottom. It takes more than one electron at once, but there the charge −1 lies 0.06 eV higher, so near that a negative U isn't shown.", "Counting from the valence-band top, the study from r²SCAN+rVV10's energies, in HSE06's gap of 2.4 eV, has (+2/+1) at 0.09 eV; (+1/0) at 0.20 eV; (0/−2) at 2.02 eV. That puts (+2/+1) 2.34 eV, (+1/0) 2.23 eV and (0/−2) 0.40 eV below HSE06's conduction-band bottom.", "At a charge of +2, one Au atom nearby moves 1.7 Å, and then has 2 S at 2.40 to 2.57 Å and 2 Au at 2.77 to 2.92 Å, while one other Au atom moves 1.1 Å. At a charge of 0, one Au atom nearby moves 1.6 Å towards the site, and then has 3 Au at 2.58 to 2.86 Å and 3 Sr at 3.33 Å. At a charge of −2, one Au atom nearby moves 3.3 Å, into the empty site, and then has 4 Au at 2.62 to 2.93 Å and 3 Sr at 3.09 to 3.40 Å, while one other Au atom moves 1.9 Å towards the site.", "At a charge of −2 it has in effect become Au on S's site beside a vacancy of Au. No barrier to that change was calculated, so a plain vacancy may persist, with other levels. Only the nearest neighbours are listed, so longer bonds may be left out."]}, "run_times": {"this_property": ["Our DFT code, r²SCAN DFPT permittivity and Born charges with their ground state (10 atoms, 75 k-points, further k-points of its own for the field's response): 30 s on 16 vCPUs (AMD EPYC).", "Our DFT code, RPA@r²SCAN dielectric matrix at one q-point with its ground state (10 atoms, 4 k-points, 990 empty bands, 150 eV screening cutoff): 51 s on 16 vCPUs (Intel Xeon).", "Our DFT code, DD-RSH-CAM single point (10 atoms, 75 k-points): 46 s on 16 vCPUs (Intel Xeon).", "Our DFT code, DD-RSH-CAM's screened stand-in single point with band energies (10 atoms, 75 k-points, bands at 2 k-points): 79 s on 16 vCPUs (Intel Xeon).", "Our DFT code, r²SCAN single point, 2 runs (10 atoms): 11 s (36 k-points) and 11 s (144 k-points) on 4 vCPUs (AMD EPYC).", "Our DFT code, r²SCAN single point with band energies, 2 runs (10 atoms, 36 k-points): 9 s (bands at 19 k-points) and 16 s (bands at 49 k-points) on 4 vCPUs (AMD EPYC).", "Our DFT code, HSE06 single point with band energies (10 atoms, 75 k-points, bands at 2 k-points): 58 s on 16 vCPUs (AMD EPYC).", "Our DFT code, r²SCAN single point with band energies (10 atoms, 75 k-points, bands at 4 k-points): 7 s on 4 vCPUs (AMD EPYC).", "Our DFT code, r²SCAN DFPT Γ-point phonons, permittivity and Born charges with their ground state (10 atoms, 75 k-points, further k-points of its own for the field's response): 44 s on 16 vCPUs (AMD EPYC).", "pydefect, finite-size charge corrections, 28 runs: 2 to 3 s each on 4 vCPUs, summing to 57 s.", "Its runs, timed or not, include those on the perfect crystal, and the semilocal search for the defect's structures."]}}